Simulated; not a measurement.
{"property": "migration barrier of a dopant or an impurity", "host": "HfSiO4", "host_structure": "zircon-type", "guest": "Ru", "defect": "interstitial Ru", "charge": 2, "unpaired_electrons": 0, "choice_of_charge": "A rough first look in r²SCAN tried the charges +4, +3, +2 and +1. This one was taken as the lowest of those over part of the gap. It needn't be the stable one at a given Fermi level.", "definition": "The highest point of the lowest path that was found on which the guest can travel without end in at least one direction, counted from the defect's lowest form (a form is a relaxed local minimum), at a fixed charge and spin. As for diffusion in equilibrium, the path needn't pass through that form, though a guest that starts there has to get out of it first. The guest may take a host atom's site while that atom stays beside it (within 3.3 Å for the lowest form, unless the path has a lower one, and about 4.7 Å on the way, or 0.3 Å more in the larger cell). It leaves out the energy to form the defect, and any trapping at others.", "method": "Plane-wave PAW DFT in our DFT code, on the host's r²SCAN lattice, with the supercell fixed and all atoms free. Forms were relaxed from many starts and joined by climbing-image elastic bands, in r²SCAN at 420 eV, in 96 sites with one mean-value k-point. The search then went on from its low forms and hops in 324 sites with the Γ point. In all it took 183 relaxations and 139 bands in r²SCAN. r²SCAN's barrier is from single points on the deciding structures, at 520 eV with one mean-value k-point. HSE06's adds to each of those the change from r²SCAN to HSE06 in the 96-site cell, where both relaxed the forms and the bands. HSE06 had no search of its own. The barrier has no spin polarisation. Single points at 420 eV, with the searches' k-points, then tested the lowest form and the highest saddle against r²SCAN's triplet and, if that lay under 2.5 eV above, against a start with opposite spins. Warnings about magnetism can come from those. A charged cell has a uniform background, and no correction, which would nearly cancel in a barrier. There is no zero-point, thermal, spin–orbit or added dispersion term.", "known_errors": "Against measured barriers of interstitials, r²SCAN missed 13 in covalent semiconductors, mostly silicon, by 0.11 eV on average (at worst 0.75 too low); 5 of H, Li and He in TiO₂, SnO₂ and In₂O₃ by 0.42 eV on average (at worst 1.15 too low); and 10 loosely measured ones, most in nitrides, by 0.43 eV on average (at worst 1.15 too low). HSE06 did about as well. None was of a halogen or in HfO₂, ZrO₂ or Al₂O₃, and a measured barrier can include trapping or be along a harder direction. The search can miss a lower form or path. A second one, with other random starts and twice the effort, moved 3 of 97 barriers by over 0.1 eV. VASP, on the same structures, came within 0.02 eV of 18 r²SCAN barriers of closed-shell defects in hosts with a gap, on average, and 0.11 at worst.", "doubts": ["Some of these results are doubtful; see the notes after them."], "migration_barrier_eV": {"r2SCAN": 2.11, "HSE06": 2.17}, "r2SCAN_barrier_is_for_travel": "along [0 0 1]", "directions": {"about": "These are r²SCAN's as relaxed, and those by extent count from form A. Directions and planes are in the conventional cell, and stand for their equivalents, which together may span more dimensions than one path does. All but the lowest had a lighter search, and so are upper bounds.", "r2SCAN_barriers_by_extent_of_travel_eV": {"along [0 0 1]": 2.11, "in all three dimensions": 4.03}}, "path": {"about": "Structures and energies here are r²SCAN's as relaxed, before the final single points, and energies count from form A. A letter stands for all of a form's copies by symmetry, and a hop may be taken either way. Up to five of the lowest forms are listed, with those on the path. Other atoms than those named may lie well off their sites.", "forms": {"A": {"r2SCAN_energy_eV": 0.0, "is": "Ru between the sites. Nearest to the guest are 6 O at 2.04 to 2.13 Å and 2 Si at 2.54 Å."}, "B": {"r2SCAN_energy_eV": 1.93, "is": "Ru between the sites. Nearest to the guest are 6 O at 2.04 to 2.20 Å and 1 Hf at 2.52 Å."}, "C": {"r2SCAN_energy_eV": 2.38, "is": "Ru between the sites. Nearest to the guest are 6 O at 2.03 to 2.31 Å."}, "D": {"r2SCAN_energy_eV": 2.94, "is": "Ru between the sites. Nearest to the guest are 6 O at 2.02 to 2.11 Å and 2 Si at 2.22 Å."}, "E": {"r2SCAN_energy_eV": 3.01, "is": "Ru between the sites. Nearest to the guest are 6 O at 1.96 to 2.19 Å and 1 Si at 2.26 Å."}}, "hops": [{"hop": 1, "between": ["A", "B"], "largest_moves": "Ru by 0.8 Å", "r2SCAN_energies_along_it_eV": [0.0, 0.24, 1.25, 2.11, 1.93], "is_the_highest": true, "its_moments_or_occupations_change_on_the_way": true}], "a_sequence_of_hops_that_repeats": [1, 1], "at_the_highest_saddle": "Nearest to the guest are 5 O at 2.02 to 2.17 Å and 1 O at 2.50 Å."}, "other_spins_with_energies_over_this_lowest_form": [{"unpaired_electrons": 2, "lowest_form_eV": {"r2SCAN": 1.29, "HSE06": 1.34}, "top_of_its_path_eV": {"r2SCAN": 1.84, "HSE06": 1.96}}], "r2SCAN_as_relaxed_by_sites_in_the_supercell_eV": {"96": 2.19, "324": 2.11, "96, for the larger cell's form and saddle": 2.19}, "structures": {"about": "The cells are the host's r²SCAN ones. The atoms are those within 4.5 Å of the guest, in Å from it, as r²SCAN relaxed them. The saddle needn't lie beside the lowest form.", "space_group": "I4_1/amd (141)", "conventional_cell_ang": [[6.582, 0.0, 0.0], [0.0, 6.582, 0.0], [0.0, 0.0, 5.971]], "supercell_ang": [[-9.872, 9.872, 8.957], [9.872, -9.872, 8.957], [9.872, 9.872, -8.957]], "lowest_form": ["Ru 0.00 0.00 0.00", "O -2.00 -0.31 -0.29", "O 2.00 -0.31 0.29", "O 0.40 1.69 -1.20", "O -0.40 1.69 1.19", "O 0.39 -1.42 -1.53", "O -0.39 -1.43 1.53", "Si -1.82 -1.62 0.74", "Si 1.82 -1.62 -0.74", "Hf 1.79 1.87 0.81", "Hf -1.79 1.87 -0.81", "O 1.68 0.55 2.64", "O -1.68 0.55 -2.64", "Hf 1.73 -1.56 2.27", "Hf -1.73 -1.56 -2.27", "Si 1.67 1.75 -2.25", "Si -1.67 1.75 2.25", "O 1.77 -2.76 0.37", "O -1.77 -2.76 -0.37", "O 2.86 1.81 -1.15", "O -2.86 1.81 1.15", "O -1.68 0.51 3.29", "O 1.68 0.51 -3.30", "O -2.88 -1.62 1.92", "O 2.88 -1.62 -1.92", "O 1.63 3.86 0.33", "O -1.64 3.86 -0.33", "O 1.68 2.98 2.67", "O -1.68 2.98 -2.67", "O 3.79 1.80 1.18", "O -3.79 1.80 -1.18", "O 0.42 -1.52 4.09", "O -0.42 -1.52 -4.09", "Hf -1.70 -1.53 3.81", "Hf 1.70 -1.53 -3.81", "Si 1.66 1.75 3.74", "Si -1.66 1.75 -3.74", "O 3.76 -1.54 1.85", "O -3.76 -1.54 -1.85"], "highest_saddle": ["Ru 0.00 0.00 0.00", "O -1.89 -0.68 -0.27", "O 0.67 1.81 0.61", "O 1.83 -0.46 -0.83", "O 0.51 -1.66 1.15", "O -0.35 1.45 -1.58", "O -1.50 0.40 1.96", "Hf -1.77 1.84 0.21", "Si 1.86 -1.79 0.18", "Si -1.63 -1.88 -1.36", "Hf 1.88 1.72 -1.34", "O -0.35 -1.77 -2.36", "Hf -1.67 -1.81 1.70", "Si 1.88 1.63 1.71", "O 1.78 0.37 2.71", "O -1.56 -3.03 -0.22", "O 3.05 1.60 0.59", "Si -1.55 1.53 -2.76", "O 1.79 -2.93 -0.93", "O 1.73 0.38 -3.18", "O -2.78 1.64 -1.71", "O 2.98 -1.76 1.30", "Hf 1.74 -1.74 -2.86", "Si -1.52 1.57 3.14", "O -1.60 2.83 2.10", "O -0.34 -1.69 3.53", "Hf 1.77 -1.70 3.22", "O -1.54 3.76 -0.23", "O -3.71 1.61 0.61", "O -1.56 0.32 -3.82", "O -2.80 -1.86 -2.45", "O 1.79 3.72 -0.91", "O -3.69 -1.77 1.29", "O 1.84 2.82 2.79", "O -0.30 1.58 4.19"]}, "notes_on_the_results": {"doubts": ["At the highest saddle the closed shell isn't the lowest electronic state. With opposite spins free to part, and no net moment, a single point is lower in r²SCAN by 0.21 eV; in HSE06, on r²SCAN's structure in the smaller cell, by 0.15 eV; in HSE06, at its own highest saddle in the smaller cell, by 0.14 eV. In r²SCAN a state with two unpaired electrons is 0.21 eV lower than the closed shell. The barrier as calculated is the closed shell's, and so may be too high.", "If the spin changes on the way, to 2 unpaired electrons, the barrier in r²SCAN could be as low as 1.84 eV. The crossing between the spins wasn't calculated.", "If the spin changes on the way, to 2 unpaired electrons, the barrier in HSE06 could be as low as 1.96 eV. The crossing between the spins wasn't calculated."]}, "warnings_in_any_run_including_those_set_aside": {"cutoff_below_recommended": "The cutoff of 420 eV is below the recommended 500 eV.", "changed_orbitals": "An atom's p, d or f electrons moved to other orbitals or atoms between two SCF runs.", "neb_electronic_states": "The barrier may be based on energies from two different electronic states.", "neb_end_point": "The first end point is at least 0.023 eV higher than another geometry on the same side of the energy maximum, so the barrier from this end point is underestimated.", "changed_spin": "The magnetic moment of an atom or the cell changed by 0.2 Bohr magnetons between two SCF runs.", "lost_moment": "An atom or the cell lost its initial magnetic moment."}, "run_times": ["a first look at one charge, with several r²SCAN relaxations side by side, in our DFT code (97 atoms): 728 s on 16 vCPUs (AMD EPYC).", "a stretch of the search, which is many r²SCAN relaxations and elastic bands, in our DFT code, 7 runs (97 to 325 atoms): 684 to 6,597 s each on 16 vCPUs (AMD EPYC).", "r²SCAN single point, in our DFT code, 6 runs (97 atoms): 15 to 25 s each on 16 vCPUs (AMD EPYC).", "r²SCAN single point, at the higher cutoff and on the finer mesh, in our DFT code, 4 runs (325 atoms): 189 to 362 s each on 16 vCPUs (AMD EPYC).", "relaxations in r²SCAN and then in HSE06, in our DFT code, 2 runs (97 atoms): 95 to 473 s each on 16 vCPUs (AMD EPYC).", "elastic bands in r²SCAN and then in HSE06, with their ends' relaxations, in our DFT code, 2 runs (97 atoms): 493 to 1,831 s each on 16 vCPUs (AMD EPYC).", "HSE06 single point, in our DFT code, 2 runs (97 atoms): 82 to 146 s each on 16 vCPUs (AMD EPYC).", "r²SCAN single points that test a closed shell against spin-polarised states, in our DFT code (325 atoms): 618 s on 16 vCPUs (AMD EPYC).", "r²SCAN and HSE06 single points that test a closed shell against spin-polarised states, in our DFT code, 2 runs (97 atoms): 337 to 465 s each on 16 vCPUs (AMD EPYC).", "a stretch of the search, which is many r²SCAN relaxations and elastic bands, in our DFT code, 2 runs (325 atoms): 565 to 6,697 s each on 32 vCPUs (AMD EPYC)."]}